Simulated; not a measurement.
{"material": "Two layers of BN, parallel, under a vertical pressure of 4 GPa", "series": ["Two layers of BN, parallel: the vertical pressure changes"], "method": "Plane-wave PAW DFT in VASP, with static nuclei and a dipole correction, for a free-standing stack. It's relaxed in r²SCAN+rVV10 at 550 eV and 15×15 k-points, and again in each of rev-vdW-DF2, optB86b-vdW and LDA, on that method's own lattice. The lattice is the lone layer's. HSE06-D3(BJ) gives single points on the r²SCAN+rVV10 structures, at 450 eV and 12×12 k-points. Levels are generalised Kohn–Sham ones, on the mesh and the lines of symmetry, or for HSE06 on its mesh and at the main method's edges and valleys. Spin–orbit coupling is left out unless it's named, and starts with spin were tried in r²SCAN+rVV10. Each layer's type of structure is assumed, and it may never have been made in that form. The whole upper layer is shifted along the cell's long diagonal, and at each shift only its mean place in the plane is held. Each stacking keeps its symmetry, which in the hollows is threefold. Barriers and stresses are read from a Fourier series through those energies and slopes. The pressure is a constant force on the outermost atoms, whose work the energies include. Real bilayers switch by moving their walls, so the barrier gives no coercive field. The FFT grids are set by hand, so that compared runs share them, and VASP warns wherever one is under its accurate size.", "definitions": "In the eclipsed stacking the facing anions lie over each other, and the hollow ones are a third and two thirds of the cell's long diagonal from it. A stacking's letters are its planes' sites from the bottom, with capitals for the anions and a space between layers. Two layers are parallel if the sites run the same way from the first plane of each to its second. The binding energy is against the layers alone on the same lattice, per area of one interface, and a spacing is between the facing planes of atoms. The potential's step is the electrostatic potential in the vacuum above less that below, and so is positive where the dipole points up. An electron's vacuum level is that much higher below than above. The polarisation is the dipole per area, which is ε₀ times the step. The moved electrons are those that cross the middle of a gap as the layers are put together.", "known_errors": ["Against measurements, r²SCAN+rVV10's mean absolute error, as a share of their mean, is 16% for the steps of BN's and four dichalcogenides' parallel stacks of 2 to 6 layers (chiefly Wang et al., arXiv:2108.07659, and Cao et al., arXiv:2407.20303; 14 values, mostly too low; 18% in changes between like cases, with 13 of 16 the right way; mark met); 2.8% for a BN bilayer's steps up to 1.7 GPa (arXiv:2609.30491; 5 values, mostly too high; 13% in changes between like cases, with 10 of 10 the right way; mark met); 6% for the splittings at K between the layers of WSe₂ (2 values; 36% in changes between like cases, with 1 of 1 the right way; mark met); 7% for bilayers' shear modes (10 values, mostly too low; 29% in changes between like cases, with 4 of 4 the right way; mark met); 6% for their breathing modes (7 values, mostly too low; 48% in changes between like cases, with 5 of 5 the right way; mark met); 51% for a shear wall's width in WS₂ (Weston et al., arXiv:1911.12664, who don't define it; 1 value, too high; mark missed); 0.3% for hexagonal layers' lattice constants, against their bulk crystals' (11 values, mostly too high; 2.2% in changes between like cases, with 53 of 53 the right way; mark met); 1.6% for the distances between layers' middles, against their bulk crystals' (13 values, mostly too high; 3.4% in changes between like cases, with 67 of 67 the right way; mark met). The marks are our own, and were set beforehand.", "Barriers and binding energies weren't checked against measurements. In an early sample of these bilayers, the bridge's energy differs from the RPA's by 6% (40 cases, and 30% at worst) in r²SCAN+rVV10, and by 77% (40 cases, mostly above, and 124% at worst) in HSE06-D3(BJ). Neither the RPA nor HSE06-D3(BJ) has its own spacings, on which that energy depends steeply.", "The LDA has no long-range dispersion. Its binding energies in an early sample of bilayers differ from r²SCAN+rVV10's by 34% (144 cases, mostly below, and 50% at worst).", "In an early sample, Quantum ESPRESSO differs from VASP by 7% (47 cases, mostly below, and at worst −9.9 against +1.9 mV) in the step, and 11% (56 cases, mostly below, and 18% at worst) in the bridge's energy. Each such percentage is the sum of the differences' sizes over the sum of the values'. A later case can differ by more than the sample's worst.", "A Janus layer's own step differs between the codes through Quantum ESPRESSO's potentials, which were made for PBE. In one MoSSe layer its step is 11% under VASP's with PseudoDojo's and 5% over with SG15's, while harder potentials move VASP's by under 2%.", "Band edges and gaps weren't checked against measurements. These methods' gaps, HSE06's included, are usually under a free layer's quasiparticle gap."], "layers_from_the_bottom": [{"layer": "BN", "structure": "a flat honeycomb", "r²SCAN+rVV10": {"own_lattice_constant_A": 2.498, "strain_percent": 0.0, "size_of_its_own_step_V": 0.0}}], "symmetry": "The two hollow stackings are each other's mirror images, with the same energy and opposite dipoles. So only the first is listed, and the bridge and the eclipsed stacking have no vertical dipole.", "lattice_constant_A": {"r²SCAN+rVV10": 2.498, "rev-vdW-DF2": 2.509, "optB86b-vdW": 2.51, "LDA": 2.489}, "stackings": {"first hollow": {"sites": "Ab Bc", "spacing_A": {"r²SCAN+rVV10": 3.049, "rev-vdW-DF2": 3.031, "optB86b-vdW": 3.022, "LDA": 2.969}, "potential's_step_mV": {"r²SCAN+rVV10": 210.9, "rev-vdW-DF2": 243.7, "optB86b-vdW": 249.8, "LDA": 276.3, "HSE06-D3(BJ)": 205.8}, "upward_force_left_on_the_upper_layer_eV_per_A_per_cell": {"HSE06-D3(BJ)": 0.005}, "electrons_moved_up_1e12_per_cm2": {"r²SCAN+rVV10": [-5.99]}, "rise_of_the_mean_potential_at_the_atoms_between_the_layers_mV": {"r²SCAN+rVV10": 205.4, "rev-vdW-DF2": 236.4, "rev-vdW-DF2 with spin–orbit coupling": 236.4, "optB86b-vdW": 242.2, "LDA": 268.2, "HSE06": 200.1}, "shear_mode_of_rigid_layers_per_cm": {"r²SCAN+rVV10": 51.8, "rev-vdW-DF2": 50.8, "optB86b-vdW": 51.5, "LDA": 54.6}, "breathing_mode_of_rigid_layers_per_cm": {"r²SCAN+rVV10": 134.3, "rev-vdW-DF2": 132.9, "optB86b-vdW": 134.5, "LDA": 134.3}, "gap_eV": {"r²SCAN+rVV10": 5.013, "rev-vdW-DF2": 4.356, "rev-vdW-DF2 with spin–orbit coupling": 4.356, "optB86b-vdW": 4.364, "LDA": 4.222, "HSE06": 5.725}, "valence_and_conduction_edges_against_the_vacuum_above_eV": {"r²SCAN+rVV10": [-5.922, -0.909], "rev-vdW-DF2": [-5.84, -1.485], "rev-vdW-DF2 with spin–orbit coupling": [-5.84, -1.485], "optB86b-vdW": [-5.802, -1.438], "LDA": [-5.914, -1.692], "HSE06": [-6.457, -0.732]}, "their_places": {"r²SCAN+rVV10": ["K, with 100% and 0% on the layers from the bottom", "M, with 34% and 66% on the layers from the bottom"], "rev-vdW-DF2 with spin–orbit coupling": ["K, with 100% and 0% on the layers from the bottom", "M, with 31% and 69% on the layers from the bottom"], "HSE06": ["K, with 100% and 0% on the layers from the bottom", "M, with 35% and 65% on the layers from the bottom"]}}, "bridge": {"sites": "midway between the hollows", "energy_over_the_first_hollow_meV_per_cell": {"r²SCAN+rVV10": 9.29, "LDA": 10.18, "HSE06-D3(BJ)": 8.76}, "spacing_A": {"r²SCAN+rVV10": 3.082, "LDA": 3.006}, "upward_force_left_on_the_upper_layer_eV_per_A_per_cell": {"HSE06-D3(BJ)": 0.007}}, "eclipsed": {"sites": "Ab Ab", "energy_over_the_first_hollow_meV_per_cell": {"r²SCAN+rVV10": 63.05, "rev-vdW-DF2": 60.91, "optB86b-vdW": 62.68, "LDA": 66.78, "HSE06-D3(BJ)": 57.16}, "spacing_A": {"r²SCAN+rVV10": 3.293, "rev-vdW-DF2": 3.277, "optB86b-vdW": 3.269, "LDA": 3.246}, "upward_force_left_on_the_upper_layer_eV_per_A_per_cell": {"HSE06-D3(BJ)": 0.014}}}, "sliding_between_the_hollows": {"change_in_the_step_from_the_first_to_the_second_mV": {"r²SCAN+rVV10": -421.9, "rev-vdW-DF2": -487.3, "optB86b-vdW": -499.5, "LDA": -552.6, "HSE06-D3(BJ)": -411.6}, "half_the_change_in_polarisation_pC_per_m": {"r²SCAN+rVV10": 1.868, "rev-vdW-DF2": 2.157, "optB86b-vdW": 2.211, "LDA": 2.447, "HSE06-D3(BJ)": 1.822}, "methods_agree_on_that_change's_sign": "yes", "barrier_from_the_lower_hollow_meV_per_cell": {"r²SCAN+rVV10": 9.29, "LDA": 10.18}, "barrier_from_the_lower_hollow_meV_per_A2": {"r²SCAN+rVV10": 1.719, "LDA": 1.896}, "largest_shear_stress_out_of_the_lower_hollow_MPa": {"r²SCAN+rVV10": 592.0, "rev-vdW-DF2": 565.0, "optB86b-vdW": 581.0, "LDA": 656.0}}, "lone_wall_between_opposite_domains": {"model": "These are worked out from each method's sliding curve and the layer's stiffness, by the continuum Frenkel–Kontorova model of two flat sheets that share the strain, and not from a cell with a wall in it. A shear wall runs along the slip, and a tensile one across it. The width is the slip over its steepest gradient.", "layer's_C11_and_C12_N_per_m": {"r²SCAN+rVV10": [304.7, 64.7], "rev-vdW-DF2": [290.0, 63.8], "optB86b-vdW": [289.3, 63.8], "LDA": [299.1, 70.7]}, "shear_wall's_energy_eV_per_nm": {"r²SCAN+rVV10": 1.077, "rev-vdW-DF2": 1.029, "optB86b-vdW": 1.042, "LDA": 1.101}, "shear_wall's_width_nm": {"r²SCAN+rVV10": 4.76, "rev-vdW-DF2": 4.74, "optB86b-vdW": 4.67, "LDA": 4.41}, "tensile_wall's_energy_eV_per_nm": {"r²SCAN+rVV10": 1.716, "rev-vdW-DF2": 1.647, "optB86b-vdW": 1.669, "LDA": 1.782}, "tensile_wall's_width_nm": {"r²SCAN+rVV10": 7.59, "rev-vdW-DF2": 7.59, "optB86b-vdW": 7.48, "LDA": 7.13}}, "r²SCAN+rVV10_along_the_long_diagonal": {"shift_from_the_eclipsed_stacking_A": [0.0, 0.721, 1.442, 1.803, 2.163], "energy_meV_per_cell": [63.05, 33.14, 0.0, 5.08, 9.29], "spacing_A": [3.293, 3.173, 3.049, 3.067, 3.082], "potential's_step_mV": [0.0, 55.1, 210.9, 146.6, 0.0]}, "r²SCAN+rVV10_structure_in_the_first_hollow": {"cell_A": [[2.1632, -1.2489, 0.0], [2.1632, 1.2489, 0.0], [0.0, 0.0, 18.0]], "fractional_positions": {"N": "0.0000 0.0000 0.4152; 0.3333 0.3333 0.5847", "B": "0.3333 0.3333 0.4154; 0.6667 0.6667 0.5847"}}, "run_times": ["r²SCAN+rVV10 relaxation in VASP, 5 runs (2 to 4 atoms): 38 to 837 s each on 8 vCPUs (AMD EPYC).", "r²SCAN+rVV10 relaxation in VASP, 6 runs (2 to 4 atoms): 80 to 615 s each on 16 vCPUs (AMD EPYC).", "r²SCAN+rVV10 single point and bands in VASP (4 atoms): 54 s on 16 vCPUs (AMD EPYC).", "r²SCAN+rVV10 single points in VASP (4 atoms): 543 s on 8 vCPUs (AMD EPYC).", "rev-vdW-DF2 relaxation in VASP, 9 runs (2 to 4 atoms): 51 to 399 s each on 8 vCPUs (AMD EPYC).", "rev-vdW-DF2 single point and bands in VASP (4 atoms): 80 s on 8 vCPUs (AMD EPYC).", "rev-vdW-DF2 single point and bands with spin–orbit coupling in VASP (4 atoms): 197 s on 16 vCPUs (AMD EPYC).", "rev-vdW-DF2 single points in VASP (4 atoms): 292 s on 8 vCPUs (AMD EPYC).", "optB86b-vdW relaxation in VASP, 9 runs (2 to 4 atoms): 48 to 379 s each on 8 vCPUs (AMD EPYC, Intel Xeon).", "optB86b-vdW single point and bands in VASP (4 atoms): 70 s on 8 vCPUs (AMD EPYC).", "optB86b-vdW single points in VASP (4 atoms): 206 s on 8 vCPUs (AMD EPYC).", "LDA relaxation in VASP, 9 runs (2 to 4 atoms): 17 to 219 s each on 8 vCPUs (AMD EPYC, Intel Xeon).", "LDA single point and bands in VASP (4 atoms): 28 s on 8 vCPUs (AMD EPYC).", "LDA single points in VASP (4 atoms): 99 s on 8 vCPUs (AMD EPYC).", "HSE06-D3(BJ) single point in VASP, 3 runs (4 atoms): 147 to 265 s each on 32 vCPUs (AMD EPYC).", "r²SCAN+rVV10 single points with spin in VASP (4 atoms): 167 s on 8 vCPUs (AMD EPYC).", "r²SCAN+rVV10 single points of the layers, together and alone, in VASP (4 atoms): 137 s on 8 vCPUs (AMD EPYC)."]}